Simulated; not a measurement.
{"formula": "V2Se9", "space_group": "C2/c", "property": "dielectric response", "method": {"name": "r²SCAN+rVV10 finite displacements for the vibrations and the Born charges, by forces and Berry phases, and PBEsol+U (U = 2.4 eV on V) perturbation theory for the electronic permittivity, at 0 K, in its magnetic order", "program": "dft", "known_error": "In our tests on magnetic insulators, nearly all with a U, PBEsol's electronic permittivity on its own structures was typically 17% above the measured one (17 crystals, whose mean errors ran from 5 to 40%), and in CrN, where it stood in as it does here, both permittivities were about 35% above those of one measured film, but no tested crystal was made of layers or chains."}, "notes": ["The indices and the reflectance, at normal incidence, hold well below the gap and above the vibrations, and the polarisability is by Clausius and Mossotti's relation. A single permittivity is a mean over directions, and the single index and the reflectance follow from the mean electronic permittivity. The principal indices are listed lowest first, and the birefringence is their spread.", "Tensors have x along a and y in the plane of a and b, and a Born tensor is that of the atom at its site's listed position, with a row for each direction of the field. An element's sites are numbered in the structure's order.", "The listed frequencies are harmonic, at Γ and transverse, with each degenerate set given once. Stability away from Γ wasn't calculated.", "The remaining notes are on the crystal's structure and ground state.", "Without a U, the gap in r²SCAN+rVV10 of a compound with moments on an open d shell can be several times too narrow.", "r²SCAN+rVV10 can choose the wrong magnetic order, or give one to a crystal that really has none."], "caution": "Some of these results are doubtful; see the notes after them.", "values": {"static_permittivity": 13.3, "electronic_permittivity": 10.0, "ionic_permittivity": 3.25, "refractive_index": 3.17, "principal_refractive_indices": [2.741, 3.176, 3.537], "birefringence": 0.797, "reflectance_below_the_gap": 0.271, "electronic_polarisability_Å3_per_formula_unit": 48.5, "static_permittivity_tensor": [[11.4, 0, -1.6], [0, 7.8, 0], [-1.6, 0, 20.7]], "electronic_permittivity_tensor": [[10.3, 0, 0.7], [0, 7.51, 0], [0.7, 0, 12.3]], "born_charges_e": [{"site": "V", "mean": 0.81, "tensor": [[1.66, 0.11, 0.41], [0.43, 0.18, 0.25], [0.73, 0.15, 0.59]]}, {"site": "Se1", "mean": 0.45, "tensor": [[-0.15, 0, -1.56], [0, -1.26, 0], [-1.95, 0, 2.75]]}, {"site": "Se2", "mean": -0.61, "tensor": [[-0.49, 0.12, 0.88], [0.22, 0.54, 0.08], [1.01, 1.05, -1.88]]}, {"site": "Se3", "mean": -0.32, "tensor": [[-0.67, -0.48, -0.04], [0.02, -0.15, 0.03], [0.01, -0.11, -0.15]]}, {"site": "Se4", "mean": 0.04, "tensor": [[-0.32, 0.22, -0.26], [0.28, 0.11, -0.75], [-0.59, -0.54, 0.32]]}, {"site": "Se5", "mean": -0.14, "tensor": [[-0.1, 0.05, -0.21], [-0.15, -0.05, 0.41], [-0.18, 0.15, -0.26]]}], "infrared_active_frequencies_cm-1": [38, 46, 62, 87, 91, 95, 105, 113, 117, 117, 120, 131, 137, 138, 142, 147, 148, 164, 178, 183, 266, 269, 289, 293, 294, 299, 321, 324, 344, 345], "permittivity_that_each_adds": [0.01, 0.83, 0.14, 1.19, 0.0, 0.63, 0.01, 0.0, 0.11, 0.0, 0.04, 0.0, 0.01, 0.0, 0.04, 0.02, 0.01, 0.01, 0.01, 0.02, 0.01, 0.0, 0.06, 0.0, 0.01, 0.0, 0.06, 0.0, 0.01, 0.0], "other_optical_frequencies_cm-1": [18, 51, 51, 62, 75, 84, 96, 97, 108, 108, 119, 122, 125, 126, 136, 141, 146, 146, 147, 153, 157, 175, 179, 262, 262, 273, 283, 311, 313, 316, 320, 329, 333], "highest_polar_longitudinal_frequency_cm-1": 345}, "structure": {"cell": {"a": 10.705, "b": 12.461, "c": 8.145, "beta": 94.73}, "sites": [["V", "8f", 0.1261, 0.2328, 0.4117], ["Se", "4e", 0, 0.0852, 0.25], ["Se", "8f", 0.0599, 0.1512, 0.9608], ["Se", "8f", 0.1011, 0.3108, 0.1093], ["Se", "8f", 0.1658, 0.341, 0.6761], ["Se", "8f", 0.2396, 0.4139, 0.4441]], "relaxed_in": "r²SCAN+rVV10", "starting_structure": "a calculated one from the Materials Project"}, "ground_state": {"method": "r²SCAN+rVV10", "program": "dft", "energy_above_hull_meV_per_atom": 0, "magnetic_order": "antiferromagnetic"}, "notes_on_the_results": {"notes": ["Perturbation theory here doesn't take r²SCAN with spin, so the electronic permittivity is PBEsol+U's, on the same structure. HSE06 gave no electronic permittivity. One of its runs stopped before its end. So PBEsol stood in for HSE06, with a U of 2.4 eV on V. In our tests PBEsol+U's value was 8 to 34% above HSE06's in seven magnets, and 81% in one with a narrow gap, so it doesn't compare well with another crystal's in HSE06.", "Of the 3.25 that the ions add to the mean permittivity, 1.19 comes from the vibration at 87 cm⁻¹ (kinetic energy 94% Se), 0.83 from that at 46 cm⁻¹ (91% Se) and 0.63 from that at 95 cm⁻¹ (100% Se). The polar vibrations' mean frequency, weighted by what each adds and taken over inverse squares, is 69 cm⁻¹.", "The lowest optical vibration's kinetic energy is 100% Se, and the highest one's 54% Se and 46% V.", "The lowest frequency is too near zero to tell whether the crystal would distort, since for such a vibration a real one under 20 cm⁻¹ can't be told from an imaginary one.", "With so narrow a gap the electronic permittivity can be far off.", "The structure's symmetry forbids piezoelectricity.", "For comparison, the crystal was relaxed again and calculated wholly in PBEsol, with a U of 2.4 eV on V, without dispersion forces. Its volume there is 1.1% smaller. That gives a mean electronic permittivity of 10.65 and a static one of 14.4, with the lowest vibration at 4i cm⁻¹. That relaxation, and any run in PBEsol with phonons or Berry phases, count in this record's times, but not in its values."]}, "run_times": {"this_property": ["r²SCAN+rVV10 finite-difference Γ-point phonons with their ground state (44 atoms, 24 k-points, spin-polarised): 5.5 h on 16 vCPUs (AMD EPYC).", "r²SCAN+rVV10 single point with Berry-phase polarisation, 67 runs (44 atoms, 60 k-points, spin-polarised): 12 to 47 min each on 32 vCPUs, summing to 27 h.", "HSE06 single point, unfinished (44 atoms, 12 k-points, spin-polarised): 5.0 h on 16 vCPUs (AMD EPYC).", "PBEsol+U single point, 4 runs (44 atoms, spin-polarised): from 44 s (12 k-points) to 5.6 min (45 k-points) on 16 vCPUs, summing to 11 min.", "PBEsol+U search for the lowest filling of the orbitals (44 atoms, 4 k-points, spin-polarised, light settings): 73 s on 4 vCPUs (AMD EPYC).", "PBEsol+U single point with band energies, 5 runs (44 atoms, 45 k-points, spin-polarised): from 3.2 min (bands at 10 k-points) to 10 min (bands at 77 k-points) on 16 vCPUs, summing to 31 min.", "PBEsol+U DFPT permittivity and Born charges with their ground state (44 atoms, 24 k-points, spin-polarised): 5.2 h on 32 vCPUs (Intel Xeon).", "PBEsol+U relaxation, 2 runs (44 atoms, spin-polarised): 2.7 min (45 k-points, 2 steps) and 23 min (24 k-points, 10 steps) on 16 vCPUs.", "PBEsol+U DFPT Γ-point phonons, permittivity and Born charges with their ground state (44 atoms, 24 k-points, spin-polarised): 16 h on 32 vCPUs (Intel Xeon).", "Together these used 1751 vCPU-hours."]}}